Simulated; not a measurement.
{"step": "Al(Me-amd)(CH3)2* → Al(CH3)2* + Me-amd*", "abbreviations": {"Me-amd": "N,N'-dimethylacetamidinate, C4H9N2"}, "face": "RuAl(110)", "about": "Part of a network of reactions for the thermal atomic layer deposition of RuAl on itself. The slab was cut from the crystal at rev-vdW-DF2's lattice (a = 2.993 Å), and is 6.3 Å thick, with its lowest 50% of atoms held and Al and Ru outermost. In rev-vdW-DF2 its surface energy is 42% above that of the lowest face that was tried, (100), at chemical potentials midway between those of the film's equilibria with its two neighbouring solids. In rev-vdW-DF2's tests of this slab with Cl, CO and an adatom, a finer k-mesh than the energies' moved an energy of adsorption by up to 0.007 eV (0.4%), a wider cell (where the site was the same) by 0.01 eV (0.6%), and more held layers by 0.05 eV (2.7%), where the percentages are of those energies' mean size. The clean slab has no moment in rev-vdW-DF2, but r²SCAN+rVV10 has a magnetic state that is 1 meV an atom lower, which isn't used.", "method": "Plane-wave PAW DFT in our DFT code. rev-vdW-DF2 made the structures and vibrations, from starts that learned potentials proposed, and r²SCAN+rVV10, optB88-vdW and RPBE are single points on those structures. optB88-vdW is close kin to rev-vdW-DF2, so their agreement shows little, and RPBE has no dispersion, so it binds large fragments too weakly. A star marks what is adsorbed. Each fragment is alone in its cell on a clean face, where a film that grows is crowded and rough. Energies are electronic, with no zero-point energy unless they say so. The slab is Al32Ru32, with its lowest 32 atoms held, in a cell of 1.01 nm² by 25 Å, with a dipole correction. Its k-mesh is 2×2 shifted for structures and 3×3 for energies, which are extrapolated from a Gaussian smearing of 0.2 eV. Each energy had a search for lower electronic states. rev-vdW-DF2's also tested for a magnet, and the other methods have spin only where it found one. Wavenumbers are with the slab held still, so by the reduced mass the stretch of a bond to one of its atoms is too low, by up to about half where that atom is much the lighter. Reactants and products are each at their lowest found, and apart, from runs that aren't among those timed here. Free molecules and solids were relaxed in rev-vdW-DF2 too, in cells and meshes of their own, and each method has one cutoff for them and the slab. Atoms count as bonded within 1.22 times the sum of their covalent radii plus 0.1 Å, and hollows of different stacking aren't told apart.", "search": "The learned potential PET-MAD began 32 scans, and refined the lowest, which it also tried at 24 other places. Another learned potential climbed from 32 copies of the lowest tops. DFT tried 3 of the lowest paths, and a lower one may exist. Moves between sites and conformers are taken to be faster than the step. One calculator jumped between all these structures, which is the likely cause of any warning on its trajectory's energy.", "known_errors": ["Against 15 barriers of small molecules on Ru, Rh, Ir and NiAl, derived from measurements (three are those of functionals that match molecular beams, one of them RPBE), the mean absolute error was 0.41 eV (46% of the mean size) in rev-vdW-DF2, 0.50 (55%) in r²SCAN+rVV10, 0.35 (39%) in optB88-vdW and 0.16 (18%) in RPBE. On average rev-vdW-DF2 put the 7 from the gas 0.56 eV (77%) too low, the 5 splittings on the surface 0.29 eV (31%) too low and the 3 recombinations 0.28 eV (22%) too high. In rev-vdW-DF2, 29 differences between them of over 0.2 eV (0.87 on average) were 58% off, and 86% had the right sign. So rev-vdW-DF2 missed our pass mark (0.2 eV and 25%, with differences under 50% off and 85% right in sign). RPBE met it. Trends between faces are barely tested. No measured case had a halogen, a precursor or a large ligand, or was on Mo or a silicide.", "In all 26 whole reactions that were checked against tabulated enthalpies (of metal halides, carbonyls and RuO₄), all four methods put the way from the gaseous precursor to the film too far uphill, by a mean 1.6 to 1.9 eV a molecule (47% to 57% of the mean size). Their spread doesn't show this error, and how it's shared among the steps is unknown.", "A random 162 steps were searched again on PET-MAD alone, about three times as hard and from another seed. In rev-vdW-DF2 its top was over 0.1 eV lower (about 14% of a typical barrier) in 24, and that much higher in 11. Only 10 of the lower ones were converged saddles that lead to the products, and those were at most 0.5 eV lower.", "As a test of the program alone, VASP made r²SCAN+rVV10 single points on the same structures for 1099 steps of smaller fragments without spin. Its barriers differed from our DFT code's by a mean 0.004 eV (0.6% of their mean size), and by at most 0.03."], "outcome": "The top is a saddle that was converged on DFT's forces, with a negative curvature along its mode. DFT relaxations from its two sides gave the structures before and after it. Those could stop at 0.05 eV/Å, so either may be a shelf and no true minimum.", "top_above_the_reactants_eV": {"rev-vdW-DF2": 0.1, "r²SCAN+rVV10": 0.22, "optB88-vdW": 0.13, "RPBE": 0.04, "range": "0.18 eV, 147% of their mean size (0.12 eV without RPBE)"}, "top_above_the_free_molecule_eV": {"rev-vdW-DF2": -1.99, "r²SCAN+rVV10": -2.25, "optB88-vdW": -1.92, "RPBE": 0.08, "range": "2.33 eV, 149% of their mean size (0.33 eV without RPBE)", "signs": "differ, but only by RPBE's"}, "reaction_energy_eV": {"rev-vdW-DF2": -0.16, "r²SCAN+rVV10": -0.05, "optB88-vdW": -0.07, "RPBE": -0.53, "range": "0.48 eV, 237% of their mean size (0.11 eV without RPBE)", "signs": "agree"}, "rates": {"about": "By transition-state theory, at kT/h over the highest in free energy of the top and the two sides, with no tunnelling, diffusion or count of equivalent paths. Where two fragments meet, a constant is per site, and is to be multiplied by both coverages. The adsorbate's atoms vibrate harmonically on a rigid slab, with imaginary modes and those under 50 cm⁻¹ raised to that, which understates the entropy of what is loosely bound.", "°C": [200, 300, 400], "forward": {"rev-vdW-DF2_zero_point_change_to_the_top_eV": -0.02, "rev-vdW-DF2_prefactor_over_the_top_at_300_°C_per_s": "5.9e+12", "log10_rate_constant_per_s": {"rev-vdW-DF2": [11.9, 12.1, 12.2], "r²SCAN+rVV10": [10.6, 11.0, 11.3], "optB88-vdW": [11.6, 11.9, 12.0], "RPBE": [12.6, 12.6, 12.7], "range": [2.0, 1.6, 1.4], "range_without_RPBE": [1.3, 1.1, 0.9]}}, "backward": {"rev-vdW-DF2_zero_point_change_to_the_top_eV": 0.0, "rev-vdW-DF2_prefactor_over_the_top_at_300_°C_per_s": "1.3e+11", "log10_rate_constant_per_s": {"rev-vdW-DF2": [8.3, 8.8, 9.1], "r²SCAN+rVV10": [8.2, 8.7, 9.0], "optB88-vdW": [9.0, 9.3, 9.6], "RPBE": [5.1, 6.1, 6.8], "range": [3.9, 3.2, 2.8], "range_without_RPBE": [0.8, 0.6, 0.6]}}, "from_the_gas": {"about": "Of an ideal gas that is trapped at every collision, and then either leaves or takes this step, on 15 sites a nm².", "collisions_per_site_and_s_at_10_Pa": [6800.0, 6200.0, 5700.0], "log10_chance_per_collision": {"rev-vdW-DF2": [0.0, 0.0, 0.0], "r²SCAN+rVV10": [0.0, 0.0, 0.0], "optB88-vdW": [0.0, 0.0, 0.0], "RPBE": [-9.6, -9.4, -9.1], "range": [9.6, 9.4, 9.1], "range_without_RPBE": [0.0, 0.0, 0.0]}}}, "in_rev-vdW-DF2": {"apart": {"Al(Me-amd)(CH3)2*": "Al to 1 Al and 2 Ru; C to 1 Ru; N to 1 Al; N to 1 Ru", "Al(CH3)2*": "Al to 2 Al and 2 Ru; C to 1 Ru", "Me-amd*": "N to 1 Ru (×2)"}, "along_the_path": {"before": {"eV_against_the_top_on_the_structures_mesh": -0.07, "parting_Al1–N14_Å": 2.06, "bonded": "Al to 2 Al and 2 Ru; C to 1 Ru; N to 1 Al; N to 1 Ru"}, "top": {"eV_against_the_top_on_the_structures_mesh": 0.0, "parting_Al1–N14_Å": 2.46, "bonded": "Al to 2 Al and 2 Ru; C to 1 Ru; N to 1 Al; N to 1 Ru"}, "after": {"eV_against_the_top_on_the_structures_mesh": -0.69, "parting_Al1–N14_Å": 4.31, "bonded": "Al to 2 Al and 2 Ru; C to 2 Ru; H to 1 Ru; N to 1 Ru (×2)"}}, "at_the_top": {"bonds_to_the_slab_Å": {"Al1–Ru(s)": [2.45, 2.53], "Al1–Al(s)": [2.72, 2.97], "C6–Ru(s)": [2.29], "N14–Al(s)": [2.11], "N20–Ru(s)": [2.13]}, "own_bonds_Å": {"Al1–C2": 1.98, "Al1–C6": 2.24, "Al1–N14": 2.46, "C10–N14": 1.48, "N14–C15": 1.37, "C15–C16": 1.51, "C15–N20": 1.32, "N20–C21": 1.47}, "bader_charge_e": 0.03, "bader_charges_e": {"Al1": 1.98, "C2": -0.68, "C6": -0.49, "C10": 0.29, "N14": -1.34, "C15": 0.97, "C16": 0.01, "N20": -1.1, "C21": 0.31}, "work_function_eV": {"clean": 4.91, "with_it": 3.71}, "d_band_centre_of_the_bonded_atoms_when_clean_eV": -0.83, "largest_move_of_a_slab_atom_Å": 0.18, "wavenumbers_cm-1": "94i 68 69 89 101 110 139 150 158 170 179 185 198 205 211 230 246 274 287 331 380 392 446 518 547 559 605 609 642 665 698 789 933 996 1010 1067 1081 1088 1096 1121 1162 1180 1304 1347 1357 1376 1393 1395 1398 1400 1406 1410 1424 1428 1447 1455 1496 2807 2856 2889 2904 2918 2920 2948 2963 2968 2977 2985 2988 2997 3012 3084", "structure_Å": "Al1 0.00 0.00 1.97; C2 -0.90 -0.11 3.73; H3 -0.22 -0.05 4.59; H4 -1.59 0.76 3.79; H5 -1.51 -1.02 3.81; C6 1.29 1.79 2.36; H7 1.79 1.05 3.02; H8 0.50 2.28 2.94; H9 2.07 2.56 2.21; C10 1.01 -2.66 2.94; H11 0.74 -2.33 3.95; H12 0.07 -2.82 2.39; H13 1.54 -3.63 2.99; N14 1.81 -1.65 2.21; C15 2.95 -1.24 2.84; C16 3.05 -1.43 4.34; H17 3.04 -2.51 4.56; H18 2.20 -0.98 4.86; H19 3.97 -1.01 4.75; N20 3.95 -0.73 2.13; C21 5.03 -0.04 2.85; H22 4.67 0.54 3.71; H23 5.82 -0.75 3.17; H24 5.50 0.68 2.15; Al(s) -1.76 1.32 -0.03; Al(s) 1.65 -1.17 0.16; Ru(s) -1.00 -1.17 -0.04; Ru(s) 0.85 1.39 0.14; Ru(s) 4.24 -1.07 0.05"}}, "notes": ["Past the top further bonds part, to give Al(CH3)* + Me-amd* + CH3*, so the path doesn't end at the equation's products, and any backward rate follows only from detailed balance.", "No barrier was sought between the gas and its adsorbed state."], "run_times": ["a search for a fragment's poses with the learned potential PET-MAD (88 atoms): 771 s on 16 vCPUs (AMD EPYC).", "a search for a step's saddles with the learned potential PET-MAD (88 atoms): 1,012 s on 16 vCPUs (AMD EPYC).", "rev-vdW-DF2 search for a saddle and its ends in our DFT code, with the learned potential PET-MAD choosing the steps (88 atoms): 1,016 s on 16 vCPUs (AMD EPYC).", "rev-vdW-DF2 relaxation of a slab in our DFT code (64 atoms): 22 s on 16 vCPUs (AMD EPYC).", "rev-vdW-DF2 single point on a slab in our DFT code, with a search for lower electronic states, 3 runs (64 to 88 atoms): 15 to 615 s each on 16 vCPUs (AMD EPYC, Intel Xeon).", "r²SCAN+rVV10 single point on a slab in our DFT code, with a search for lower electronic states, 2 runs (64 to 88 atoms): 104 to 202 s each on 16 vCPUs (AMD EPYC, Intel Xeon).", "optB88-vdW single point on a slab in our DFT code, with a search for lower electronic states, 2 runs (64 to 88 atoms): 29 to 35 s each on 16 vCPUs (AMD EPYC).", "RPBE single point on a slab in our DFT code, with a search for lower electronic states, 2 runs (64 to 88 atoms): 24 to 38 s each on 16 vCPUs (AMD EPYC, Intel Xeon).", "searches for saddles and their ends with a learned potential, and not DFT (88 atoms): 13 s on one shared H100.", "rev-vdW-DF2 force constants of an adsorbate by finite differences in our DFT code, 4 runs (88 atoms): 376 to 971 s each on 16 vCPUs (AMD EPYC, Intel Xeon)."]}